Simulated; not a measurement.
{"material": "amorphous Sb₄₀Ge₂₄Se₃₆", "family": "infrared chalcogenide glasses", "design": {"base": "Ge", "second": "Se", "second_percent": 36, "third": "Sb", "third_percent": 40, "fourth": null, "fourth_percent": 0}, "nominal_atomic_percent": {"Ge": 24.0, "Sb": 40.0, "Se": 36.0}, "method": "One cell of this glass, which learned potentials quenched from the melt and DFT then relaxed. One cell's values scatter about the glass's. The melts were cooled under a load, which was chosen to bring six trial glasses near their measured densities. So fast a quench leaves more disorder than a real glass has, and the composition may really crystallise or unmix. VASP then calculated the cells in r²SCAN+rVV10 at one k-point, without spin. A learned potential proposes how the ions follow a strain or a field, and directions in which it slides are pinned. That can leave one cell's modulus a fifth too high. The moduli are Voigt's averages, an upper bound. Neighbours are counted within 0.4 Å of the sum of their covalent radii but not across four-membered rings, and their means are over the atoms. The mean bond length averages each kind of bond's median. The formation energy is from the elements' crystals and molecules, with no correction. The electrons' responses are plain r²SCAN's. The spectrum is of independent electrons on a finer mesh, with the empty bands raised by HSE06's shift. Tauc's line is fitted where α is 100,000 to 400,000 per cm. The index is at 1550 nm, from that spectrum alone. The index leaves out the defects' absorption, below the Tauc gap or under 0.25 eV in r²SCAN. A nearly gapless cell's index can be a fifth from the others'.", "check_against_measurements": {"summary": "Against measurements on chalcogenide films and glasses, this method's mean error, and its root-mean-square error in a change, were: density 3% low and 4% (32 cases, and 1 with no value); Young's modulus 14% low and 20% (32 cases); index 7% high and 11% (18 cases); dielectric constant κ 4% high and 24% (8 cases, and 2 with no value); Tauc gap 22% low and 29% (27 cases). Over amorphous materials of all sorts, they were 1% high and 2% for 50 bond lengths, and 1% high and 13% for 53 coordination numbers. Between like materials the Tauc gap did no better than predicting no change. There were too few cases to judge dielectric constant κ. No formation energy or thermal conductivity was compared.", "properties": {"density": {"bar": "met", "least_change_taken_as_resolved": "10%"}, "Young's modulus": {"bar": "missed, with an error in a change of 20%, against a bar of 13% and 44% for predicting no change", "least_change_taken_as_resolved": "22%"}, "refractive index": {"bar": "missed, with an error in a change of 11%, against a bar of 3.5% and 22% for predicting no change", "least_change_taken_as_resolved": "13%"}, "mean bond length": {"bar": "missed, with an error in a change of 2.7% among films, against a bar of 2% and 22% for predicting no change", "least_change_taken_as_resolved": "4%"}, "mean coordination number": {"bar": "missed, with an error in a change of 13% (15% among films), against a bar of 10% and 69% for predicting no change", "least_change_taken_as_resolved": "17%"}}, "failed": {"Tauc gap, between like materials": "an error in a change of 29%, against a bar of 9% and 24% for predicting no change"}}, "atoms_in_the_cell": {"Ge": 24, "Sb": 40, "Se": 36}, "density_g_per_cm3": 5.412, "youngs_modulus_gpa": 31.028, "mean_coordination": 2.96, "mean_bond_length_angstrom": 2.641, "formation_energy_ev_per_atom": -0.043, "bulk_modulus_gpa": 24.338, "shear_modulus_gpa": 12.049, "failures": [], "structure_from_the_learned_potential": {"cubic_cell_side_angstrom": 14.172, "positions_angstrom": {"Ge": [[4.697, 3.522, 12.655], [11.498, 10.406, 4.629], [11.068, 4.939, 5.107], [7.172, 4.374, 5.408], [9.524, 6.921, 10.151], [7.681, 9.351, 6.855], [9.566, 13.685, 1.794], [5.066, 12.574, 7.672], [11.159, 9.365, 8.642], [0.61, 7.932, 5.221], [11.914, 9.444, 12.433], [10.455, 5.833, 13.623], [11.647, 10.532, 0.513], [11.927, 9.21, 2.538], [5.202, 4.123, 2.381], [3.568, 13.343, 4.585], [12.577, 3.442, 11.222], [6.467, 5.931, 3.599], [9.416, 11.469, 0.742], [3.478, 8.809, 11.547], [2.61, 6.33, 5.384], [11.306, 8.622, 6.303], [0.395, 11.473, 3.11], [12.734, 2.148, 3.079]], "Sb": [[2.85, 9.544, 7.831], [13.232, 12.573, 1.075], [4.422, 5.598, 9.264], [8.324, 7.234, 1.94], [1.048, 5.903, 13.599], [12.193, 0.398, 13.091], [3.538, 0.528, 8.238], [2.858, 4.181, 7.218], [1.849, 2.476, 4.587], [3.743, 11.477, 11.012], [1.576, 1.82, 11.378], [5.206, 2.55, 6.478], [6.068, 0.734, 0.893], [5.198, 10.616, 2.253], [12.025, 0.988, 10.294], [8.08, 5.539, 7.675], [7.825, 11.658, 12.792], [13.732, 2.873, 13.588], [6.589, 3.621, 9.255], [9.199, 1.027, 5.328], [1.239, 11.893, 13.404], [4.887, 7.767, 4.749], [10.998, 1.839, 7.429], [11.372, 14.122, 3.734], [13.289, 12.327, 5.307], [8.566, 12.976, 9.151], [12.349, 11.68, 9.329], [6.76, 6.724, 13.111], [4.112, 0.884, 12.387], [13.975, 5.816, 1.982], [9.239, 1.545, 9.713], [7.247, 3.985, 12.064], [11.766, 3.9, 1.36], [2.321, 8.643, 13.998], [0.722, 2.406, 8.653], [8.094, 10.08, 2.584], [9.886, 1.551, 0.131], [4.527, 1.763, 3.751], [7.77, 0.44, 12.703], [0.366, 8.799, 2.686]], "Se": [[9.248, 11.251, 4.654], [7.443, 13.873, 2.894], [7.054, 3.184, 1.136], [5.611, 10.876, 9.281], [1.748, 14.118, 5.972], [3.032, 4.529, 11.229], [10.456, 4.539, 11.486], [9.204, 7.662, 5.758], [0.512, 9.866, 6.648], [5.724, 7.956, 11.071], [10.631, 12.65, 7.555], [0.584, 13.521, 11.433], [0.744, 1.457, 2.439], [4.54, 8.226, 1.433], [5.469, 11.776, 14.108], [10.605, 4.44, 7.571], [2.136, 7.842, 9.789], [3.804, 4.642, 0.429], [12.891, 6.802, 6.213], [10.967, 11.755, 11.516], [11.896, 7.524, 9.935], [10.842, 7.075, 2.68], [13.899, 4.61, 9.596], [4.379, 11.33, 5.754], [0.178, 9.924, 12.059], [5.863, 7.497, 7.22], [1.986, 11.614, 9.108], [2.184, 5.094, 3.373], [12.97, 3.256, 5.171], [7.147, 13.534, 7.034], [2.539, 12.356, 2.601], [12.723, 6.989, 13.711], [8.807, 9.37, 9.163], [5.454, 0.717, 10.199], [9.023, 3.356, 4.157], [9.13, 7.85, 12.552]]}}, "structure_relaxed_by_dft": {"cubic_cell_side_angstrom": 14.263, "positions_angstrom": {"Ge": [[4.743, 3.528, 12.767], [11.69, 10.344, 4.61], [11.279, 5.075, 4.932], [7.172, 4.372, 5.337], [9.706, 6.701, 10.423], [7.88, 9.457, 6.749], [9.682, 13.95, 1.836], [5.237, 12.708, 7.6], [11.232, 9.315, 8.739], [0.663, 8.002, 5.284], [11.749, 9.805, 12.52], [10.426, 6.177, 14.181], [11.716, 10.784, 0.572], [12.046, 9.249, 2.449], [5.102, 4.028, 2.393], [3.424, 13.442, 4.625], [12.626, 3.503, 11.303], [6.393, 5.947, 3.494], [9.449, 11.62, 1.058], [3.526, 8.87, 11.542], [2.595, 6.295, 5.536], [11.489, 8.641, 6.366], [0.563, 11.507, 3.044], [12.822, 2.154, 3.17]], "Sb": [[3.099, 9.771, 7.795], [13.472, 12.74, 1.073], [4.569, 5.639, 9.34], [7.604, 8.12, 2.1], [0.794, 5.787, 13.446], [12.166, 0.373, 13.148], [3.549, 0.412, 8.258], [2.918, 4.166, 7.437], [1.849, 2.576, 4.649], [3.875, 11.569, 11.082], [1.717, 1.857, 11.522], [5.206, 2.387, 6.62], [6.097, 0.638, 0.964], [4.964, 9.6, 1.941], [12.127, 1.033, 10.376], [8.126, 5.634, 7.543], [7.857, 11.446, 13.159], [13.787, 2.791, 13.695], [6.758, 3.737, 9.421], [9.333, 1.224, 5.378], [1.177, 11.974, 13.309], [4.827, 7.642, 4.814], [11.105, 2.062, 7.499], [11.456, 14.213, 3.851], [13.575, 12.151, 5.35], [8.739, 13.072, 9.239], [12.467, 11.643, 9.436], [6.86, 6.851, 13.357], [4.324, 0.89, 12.261], [13.894, 5.921, 1.826], [9.365, 1.596, 9.811], [7.317, 4.057, 12.273], [11.869, 3.828, 1.306], [2.092, 8.458, 13.813], [0.814, 2.43, 8.805], [7.892, 10.802, 3.074], [9.798, 1.596, 0.001], [4.496, 1.6, 3.948], [7.768, 0.116, 12.863], [0.489, 8.825, 2.718]], "Se": [[9.547, 11.357, 5.031], [7.582, 14.198, 3.001], [7.017, 3.112, 1.177], [5.572, 10.846, 9.14], [1.698, 14.043, 6.125], [3.123, 4.646, 11.355], [10.564, 4.624, 11.705], [9.372, 7.642, 5.777], [0.477, 9.99, 6.715], [5.844, 8.207, 11.319], [10.871, 12.828, 7.693], [0.574, 13.673, 11.418], [0.781, 1.451, 2.569], [4.159, 7.415, 0.732], [5.475, 11.437, 0.04], [10.684, 4.647, 7.425], [2.353, 7.992, 9.616], [3.504, 3.994, 0.512], [13.097, 6.821, 6.307], [10.935, 12.058, 11.503], [11.992, 7.433, 9.981], [10.549, 7.417, 2.297], [14.025, 4.642, 9.684], [4.673, 11.596, 5.559], [14.161, 10.11, 11.987], [5.888, 7.603, 7.209], [2.06, 11.704, 9.214], [2.129, 5.048, 3.508], [13.117, 3.323, 5.225], [7.339, 13.674, 7.076], [2.694, 12.487, 2.572], [12.764, 7.178, 13.899], [8.879, 9.484, 9.083], [5.612, 0.905, 10.023], [9.184, 3.512, 4.137], [9.208, 7.987, 12.727]]}}, "run_times": ["melt and quench on a learned NEP in LAMMPS, and an anneal on PET-MAD-S 1.6, 6 runs (100 atoms): 904 to 1,227 s each on 4 vCPUs (AMD EPYC).", "r²SCAN+rVV10 relaxation in VASP, 6 runs (100 atoms): 473 to 1,339 s each on 16 vCPUs (AMD EPYC).", "r²SCAN response to a field in VASP, 4 runs (100 atoms): 1,462 to 3,258 s each on 16 vCPUs (AMD EPYC, Intel Xeon).", "r²SCAN+rVV10 elastic constants in VASP, 6 runs (100 atoms): 624 to 1,085 s each on 16 vCPUs (AMD EPYC, Intel Xeon).", "HSE06 levels in VASP, 4 runs (100 atoms): 175 to 223 s each on 16 vCPUs (AMD EPYC, Intel Xeon).", "r²SCAN optical spectrum in VASP, 4 runs (100 atoms): 377 to 612 s each on 16 vCPUs (AMD EPYC).", "r²SCAN+rVV10 force constants in VASP, 3 runs (100 atoms): 363 to 446 s each on 16 vCPUs (AMD EPYC, Intel Xeon)."]}